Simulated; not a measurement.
{"title": "On β-ZrF₄(100), one Zr atom takes 1 CH₃COO in exchange for the surface's halide", "sort": "ligand exchange", "process": "A model of a step in thermal atomic layer etching. Materials and reagents are varied systematically, so this pair needn't be a known or workable etch.", "surface": "β-ZrF₄(100). The reacting atom is one of the top Zr atoms, chosen for its low coordination. It starts with 6 F as neighbours, of which 1 F is terminal.", "notation": "Each energy is that of its equation's right side less the left, so it's negative where energy is released. What isn't in square brackets is a gas.", "series": [{"series": "On fluorides and fluorinated surfaces, a metal atom takes 1 CH₃COO in exchange for the surface's halide", "what_changes": "the surface", "here": "β-ZrF₄(100)"}, {"series": "On β-ZrF₄(100), one Zr atom takes 1 of an anionic ligand in exchange for the surface's halide", "what_changes": "the ligand", "here": "CH₃COO"}, {"series": "On β-ZrF₄(100), one Zr atom takes one CH₃COO after another", "what_changes": "their number", "here": 1}], "method": {"slab": "The slab was cut from the crystal, at r²SCAN+rVV10's lattice, as a stoichiometric and nonpolar one whose ending the learned potential PET-MAD chose. Both its sides were relaxed in r²SCAN+rVV10 before its lowest atoms were held. For this record DFT relaxed all but the 54 held atoms of the slab's 160 (Zr₃₂F₁₂₈), in a periodic cell of 12.59 by 12.59 Å at 75° (1.54 nm²) that is 32.5 Å high.", "dft": "Plane-wave PAW DFT in our DFT code, with a cutoff of 570 eV (around which the plane waves fade out), the Γ point alone, Gaussian smearing of 0.02 eV and a dipole correction. Each gas is one molecule in a box, at the same cutoff. Structures were converged on r²SCAN+rVV10's own forces, to 0.03 eV/Å unless a doubt says otherwise, by our optimiser, in which a learned potential only chooses the next point. Each energy is then a single point with a search for lower electronic states, magnetic ones included. The values in HSE06-D3(BJ), rev-vdW-DF2, RPBE and ωB97M-V are such single points on r²SCAN+rVV10's structures, and not those methods' own minima or saddles. RPBE has no dispersion term, so can put a state that dispersion binds, as it does a large adsorbed molecule, far too high.", "search": "Each changed surface was searched with the potential PET-MAD-S 1.6, learned from r²SCAN without spin, with D3(BJ) added, in 144 to 480 relaxations from random starts, short hot dynamics, ligands placed anew and hops of anions. Only forms in which every ligand is whole and bonded to the reacting atom, and no other metal atom has moved by over 1.6 Å, were counted. Those counts include a deeper search, from new starts and with more moves of anions, for the surface without its Zr atom and 4 F. The vacancy was also searched without the limit on moves, which gained 0.1 eV at most. Molecules' shapes and spins were searched with the learned potential OrbMol-v2. DFT relaxed the lowest one or few of each, and its own lowest is given. A lower form may exist.", "crystal": "The bulk crystal is ZrF₄ in the space group C2/c, relaxed in r²SCAN+rVV10, with a 3×3×4 mesh of k-points."}, "known_errors": ["This sort missed our check against the temperatures at which chlorosilanes and TiCl₄ begin to etch fluoride powders, which tests only an order. Over 17 cases, the energy of an atom's whole removal from one flat face in r²SCAN+rVV10 put 28 of 38 like pairs (74%) in the measured order, where the mark was 75% and chance gives 50%. Those cases rest on seven slabs, and no other ligand or sort of surface was tested.", "A search with twice the effort and another seed led DFT to a form of one of the changed surfaces over 0.1 eV lower in 11 of 46 repeated cases (by up to 1.33 eV). Those repeats were made without any deeper search. On halides, slabs with 1.5 to 2.1 times the atoms changed 12 cases' energies by 0.076 eV on average (2.1% of their mean size), and by at most 0.22. VASP, on the same structures and where it found the same total moments, changed 26 cases' energies by 0.035 eV on average (1.3% of their mean size), and by at most 0.18. A finer k-mesh changed 24 cases' energies by 0.007 eV on average (0.2% of their mean size), and by at most 0.08.", "With two or more ligands on the atom, one search alone can miss a far lower form. ", "Molecules and crystals passed our check of the changes between like cases, against measured or tabulated enthalpies, which include the vibrations that these energies lack. r²SCAN+rVV10's mean errors, with their shares of the enthalpies' mean size, were 0.17 eV (5%) for 19 sublimations of halides, 0.10 eV (9%) for 13 gaseous dimers and adducts, 0.31 eV (33%) for 9 gas reactions that each exchange two to four F for Cl (half of it from InF₃ alone) and 0.33 eV (35%) for 4 reactions that form gaseous acetylacetonates. In the first two groups its values mostly lie above the enthalpies. On r²SCAN+rVV10's structures the four shares were 4, 8, 50 and 52% in HSE06-D3(BJ); 11, 10, 39 and 46% in rev-vdW-DF2; 43, 42, 41 and 53% in RPBE; 4, 5, 35 and 24% in ωB97M-V.", "Energies are electronic ones, extrapolated to no smearing, with no zero-point, thermal or entropy terms and no spin–orbit coupling. They hold for this slab and coverage, and the slab's size wasn't varied for this case.", "These are differences between minima. No barrier was calculated, nor any decomposition of the ligands, and each gas is the one written molecule, though some would condense or form larger ones."], "values": [{"quantity": "energy to take up the last ligand from its acid", "definition": "[the starting surface] + CH₃COOH → [the surface with 1 CH₃COO on its Zr atom and 1 F fewer] + HF", "eV": {"r²SCAN+rVV10": -0.7, "HSE06-D3(BJ)": -0.69, "rev-vdW-DF2": -0.52, "RPBE": 0.21, "ωB97M-V": -0.74}, "agreement": "The 4 methods with dispersion agree on the sign, and span 0.22 eV, or 31% of r²SCAN+rVV10's value. RPBE, without dispersion, has the opposite sign to r²SCAN+rVV10."}, {"quantity": "energy for the atom to leave with its ligands", "definition": "[the surface with 1 CH₃COO on its Zr atom and 1 F fewer] → [the surface without its Zr atom and 4 F] + ZrF₃(CH₃COO)", "eV": {"r²SCAN+rVV10": 4.24, "HSE06-D3(BJ)": 3.9, "rev-vdW-DF2": 3.25, "RPBE": 0.77, "ωB97M-V": 4.32}, "agreement": "The 4 methods with dispersion agree on the sign, and span 1.07 eV, or 25% of r²SCAN+rVV10's value. RPBE, without dispersion, has the same sign as r²SCAN+rVV10."}, {"quantity": "energy for the atom to leave as its plain halide", "definition": "[the starting surface] → [the surface without its Zr atom and 4 F] + ZrF₄", "eV": {"r²SCAN+rVV10": 3.45, "HSE06-D3(BJ)": 3.1, "rev-vdW-DF2": 2.56, "RPBE": 0.65, "ωB97M-V": 3.49}, "agreement": "The 4 methods with dispersion agree on the sign, and span 0.93 eV, or 27% of r²SCAN+rVV10's value. RPBE, without dispersion, has the same sign as r²SCAN+rVV10."}, {"quantity": "energy of the whole removal from this site", "definition": "[the starting surface] + CH₃COOH → [the surface without its Zr atom and 4 F] + ZrF₃(CH₃COO) + HF", "eV": {"r²SCAN+rVV10": 3.54, "HSE06-D3(BJ)": 3.21, "rev-vdW-DF2": 2.73, "RPBE": 0.98, "ωB97M-V": 3.58}, "agreement": "The 4 methods with dispersion agree on the sign, and span 0.85 eV, or 24% of r²SCAN+rVV10's value. RPBE, without dispersion, has the same sign as r²SCAN+rVV10."}, {"quantity": "energy of the whole removal from the bulk crystal", "definition": "[one Zr atom's share of the bulk crystal] + CH₃COOH → ZrF₃(CH₃COO) + HF", "eV": {"r²SCAN+rVV10": 2.69, "HSE06-D3(BJ)": 2.4, "rev-vdW-DF2": 2.06, "RPBE": 0.71, "ωB97M-V": 2.71}, "agreement": "The 4 methods with dispersion agree on the sign, and span 0.65 eV, or 24% of r²SCAN+rVV10's value. RPBE, without dispersion, has the same sign as r²SCAN+rVV10."}], "states": {"about": "All of these are r²SCAN+rVV10's, unless a key names another method. An atom's number is its place in the cell, and a bonded neighbour is any atom within about 1.3 times the sum of the covalent radii. A slab's gap and edges are those of the whole thin slab at its k-points, surface states and underside included, so they aren't the material's own. Where a molecule has no bound empty level, its LUMO is a state of its box. The dipole is the whole cell's, and is positive where its positive end is on top. Numbers differ from state to state. Positions are those of the reacting atom, its ligands and their bonded neighbours, or of the atoms around a vacancy, with the vacuum along +z.", "each": [{"state": "the starting surface", "formula": "Zr₃₂F₁₂₈", "bonded_neighbours_Å": {"Zr25": "F143 1.87, F133 2.02, F110 2.03, F119 2.04, F124 2.05, F116 2.12"}, "bonds_that_tie_it_to_the_surface_Å": {"Zr25": [2.02, 2.03, 2.04, 2.05, 2.12]}, "bader_charges_e": {"Zr25": 2.88}, "gap_eV": {"r²SCAN+rVV10": 5.56, "HSE06-D3(BJ)": 7.06}, "band_edges_from_the_vacuum_eV": {"r²SCAN+rVV10": {"highest_filled": -10.82, "lowest_empty": -5.26}, "HSE06-D3(BJ)": {"highest_filled": -11.98, "lowest_empty": -4.92}}, "dipole_e_Å": 0.01, "positions_Å": "Zr25 15.18 11.83 17.91; F110 17.09 11.22 18.23; F116 15.98 12.85 16.23; F119 13.26 11.81 17.20; F124 15.23 10.32 16.52; F133 14.82 13.74 18.44; F143 14.66 11.03 19.52"}, {"state": "the surface with 1 CH₃COO on its Zr atom and 1 F fewer", "formula": "Zr₃₂C₂H₃O₂F₁₂₇", "other_starts_relaxed_by_dft_lie_higher_by_eV": [0.3, 0.36, 0.41], "bonded_neighbours_Å": {"Zr25": "F143 1.88, F110 2.09, F119 2.10, F133 2.11, F116 2.12, F124 2.13, O160 2.14"}, "bonds_that_tie_it_to_the_surface_Å": {"Zr25": [2.09, 2.1, 2.11, 2.12, 2.13]}, "ligands'_bonds_to_metal_atoms_Å": ["CH₃COO: O160–Zr25 2.14, O163–Zr24 2.09"], "rise_from_its_starting_place_Å": 0.02, "bader_charges_e": {"Zr25": 2.89, "O160": -1.27, "O163": -1.26, "sum over the ligands": -0.62}, "gap_eV": {"r²SCAN+rVV10": 4.24, "HSE06-D3(BJ)": 5.56}, "band_edges_from_the_vacuum_eV": {"r²SCAN+rVV10": {"highest_filled": -9.03, "lowest_empty": -4.8}, "HSE06-D3(BJ)": {"highest_filled": -10.01, "lowest_empty": -4.45}}, "dipole_e_Å": 0.4, "positions_Å": "Zr24 13.92 15.76 17.95; Zr25 15.20 11.94 17.93; F110 17.03 10.97 18.23; F116 15.96 12.89 16.18; F119 13.28 11.52 17.17; F124 15.32 10.37 16.49; F133 14.00 13.68 17.97; F143 14.59 11.20 19.55; O160 16.40 13.40 18.92; C161 16.47 14.58 19.38; C162 17.45 14.87 20.46; O163 15.73 15.53 18.97; H164 16.99 14.57 21.40; H165 18.35 14.26 20.32; H166 17.69 15.93 20.50"}, {"state": "CH₃COOH", "formula": "C₂H₄O₂", "bonded_neighbours_Å": {"H1": "O2 0.97"}, "bader_charges_e": {"H1": 0.59, "O5": -1.23}}, {"state": "HF", "formula": "HF", "bonded_neighbours_Å": {"H1": "F2 0.92"}, "bader_charges_e": {"H1": 0.72, "F2": -0.72}}, {"state": "the surface without its Zr atom and 4 F", "formula": "Zr₃₁F₁₂₄", "other_starts_relaxed_by_dft_lie_higher_by_eV": [0.0, 0.06, 0.11, 0.2], "bonded_neighbours_Å": {"F121": "Zr27 1.91", "F129": "Zr24 1.89", "F109": "Zr21 1.89", "Zr24": "F139 1.89, F129 1.89, F114 2.02, F115 2.12, F140 2.15, F120 2.17", "Zr21": "F109 1.89, F137 1.89, F138 2.05, F110 2.08, F112 2.13, F124 2.15", "Zr23": "F144 1.86, F111 2.04, F113 2.07, F116 2.07, F132 2.08, F123 2.09", "Zr26": "F89 2.03, F69 2.04, F120 2.05, F91 2.05, F67 2.09, F131 2.10, F128 2.11", "F116": "Zr23 2.07, Zr7 2.21"}, "gap_eV": {"r²SCAN+rVV10": 5.34, "HSE06-D3(BJ)": 6.87}, "dipole_e_Å": -0.05, "positions_Å": "Zr21 18.72 9.60 18.00; Zr23 11.12 11.19 16.97; Zr24 13.94 15.61 17.89; Zr26 16.74 14.57 15.05; F109 17.22 10.01 19.06; F116 12.07 10.85 15.17; F121 15.20 10.43 16.27; F129 13.27 13.93 18.42"}, {"state": "ZrF₃(CH₃COO)", "formula": "ZrC₂H₃O₂F₃", "bonded_neighbours_Å": {"Zr1": "F2 1.90, F4 1.90, F3 1.90, O5 2.17, O8 2.23, C6 2.57"}, "bader_charges_e": {"Zr1": 2.74, "F2": -0.69, "F3": -0.69, "F4": -0.69, "O5": -1.24, "O8": -1.25}, "homo_lumo_gap_eV": {"r²SCAN+rVV10": 6.02, "HSE06-D3(BJ)": 7.37}, "positions_Å": "Zr1 10.75 8.29 8.02; F2 11.04 9.32 9.58; F3 11.67 6.67 8.39; F4 11.65 8.96 6.49; O5 8.95 7.09 7.80; C6 8.23 8.11 7.54; C7 6.78 7.95 7.27; O8 8.80 9.24 7.52; H9 6.65 7.28 6.42; H10 6.31 7.47 8.13; H11 6.31 8.91 7.07"}, {"state": "ZrF₄", "formula": "ZrF₄", "bonded_neighbours_Å": {"Zr1": "F5 1.90, F3 1.90, F2 1.90, F4 1.90"}, "bader_charges_e": {"Zr1": 2.75, "F5": -0.69}}]}, "run_times": ["r²SCAN+rVV10 relaxation in our DFT code, with the learned potential PET-MAD choosing the steps, 15 runs (155 to 166 atoms): 52 to 203 s each on 16 vCPUs (AMD EPYC, Intel Xeon).", "r²SCAN+rVV10 single point in our DFT code, with a search for lower electronic states, 15 runs (155 to 166 atoms): 105 to 509 s each on 16 vCPUs (AMD EPYC, AMD EPYC 9755, Intel Xeon).", "search for low forms with the learned potential PET-MAD and D3(BJ), 3 runs (155 to 166 atoms): 2,360 to 3,396 s each on 16 vCPUs (AMD EPYC, Intel Xeon).", "search for low forms with the learned potential PET-MAD and D3(BJ), 3 runs (155 to 160 atoms): 2,904 to 3,748 s each on 32 vCPUs (AMD EPYC).", "rev-vdW-DF2 single point in our DFT code, with a search for lower electronic states, 4 runs (155 to 166 atoms): 51 to 176 s each on 16 vCPUs (AMD EPYC, AMD EPYC 9755).", "RPBE single point in our DFT code, with a search for lower electronic states, 4 runs (155 to 166 atoms): 42 to 96 s each on 16 vCPUs (AMD EPYC, Intel Xeon 6975P-C).", "HSE06-D3(BJ) single point in our DFT code, with a search for lower electronic states, 2 runs (155 to 160 atoms): 21 to 23 s each on one H200.", "ωB97M-V single point in our DFT code, with a search for lower electronic states (160 atoms): 59 s on one H200.", "HSE06-D3(BJ) single point in our DFT code, with a search for lower electronic states, 2 runs (155 to 166 atoms): 22 to 25 s each on one H100.", "ωB97M-V single point in our DFT code, with a search for lower electronic states, 3 runs (155 to 166 atoms): 62 to 73 s each on one H100.", "search for a molecule's low forms with the learned potential OrbMol-v2, 4 runs (2 to 11 atoms): 13 to 41 s each on 8 vCPUs (AMD EPYC, Intel Xeon).", "r²SCAN+rVV10 relaxation of a molecule in our DFT code, with the learned potential OrbMol-v2 choosing the steps, 4 runs (2 to 11 atoms): 12 to 52 s each on 16 vCPUs (AMD EPYC).", "r²SCAN+rVV10 single point of a molecule in our DFT code, with a search for lower electronic states, 4 runs (2 to 11 atoms): 32 to 85 s each on 8 vCPUs (AMD EPYC, AMD EPYC 9755).", "rev-vdW-DF2 single point of a molecule in our DFT code, with a search for lower electronic states, 4 runs (2 to 11 atoms): 18 to 51 s each on 8 vCPUs (AMD EPYC, AMD EPYC 9755).", "RPBE single point of a molecule in our DFT code, with a search for lower electronic states, 4 runs (2 to 11 atoms): 9 to 30 s each on 8 vCPUs (AMD EPYC).", "HSE06-D3(BJ) single point of a molecule in our DFT code, with a search for lower electronic states, 2 runs (2 to 8 atoms): 19 to 28 s each on 8 vCPUs (AMD EPYC).", "ωB97M-V single point of a molecule in our DFT code, with a search for lower electronic states, 2 runs (2 to 8 atoms): 66 to 117 s each on 8 vCPUs (AMD EPYC).", "HSE06-D3(BJ) single point of a molecule in our DFT code, with a search for lower electronic states (11 atoms): 10 s on one H100.", "ωB97M-V single point of a molecule in our DFT code, with a search for lower electronic states (11 atoms): 17 s on one H100.", "HSE06-D3(BJ) single point of a molecule in our DFT code, with a search for lower electronic states (5 atoms): 12 s on one H200.", "ωB97M-V single point of a molecule in our DFT code, with a search for lower electronic states (5 atoms): 14 s on one H200.", "r²SCAN+rVV10 single point of the bulk crystal in our DFT code, with a search for lower electronic states (30 atoms): 18 s on 16 vCPUs (AMD EPYC).", "rev-vdW-DF2 single point of the bulk crystal in our DFT code, with a search for lower electronic states (30 atoms): 11 s on 16 vCPUs (AMD EPYC).", "RPBE single point of the bulk crystal in our DFT code, with a search for lower electronic states (30 atoms): 10 s on 16 vCPUs (AMD EPYC).", "HSE06-D3(BJ) single point of the bulk crystal in our DFT code, with a search for lower electronic states (30 atoms): 23 s on one H200.", "ωB97M-V single point of the bulk crystal in our DFT code, with a search for lower electronic states (30 atoms): 36 s on one H200."]}